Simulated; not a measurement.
{"formula": "KFeRhCl6", "space_group": "P312", "property": "effective masses", "method": {"name": "r²SCAN+U+rVV10 without spin–orbit coupling or phonons, as the bare bands' conductivity masses, averaged over each edge's carriers at 300 K", "program": "The DFT code and BoltzTraP2 26.3.1"}, "notes": ["A carrier's mass is the harmonic mean over directions.", "The distance to the next band is the least at one k-point, among the states within 0.1 eV of the edge.", "The masses are averaged over magnetic domains.", "A density-of-states mass is that of one band with both spins which would hold as many carriers.", "The moments are held in their order, which a real crystal may have lost at 300 K. Another order, even of nearly the same energy, can halve or double a heavy mass.", "These masses can depend strongly on the U, and with the same U two codes differed by a quarter in one of our tests. Real carriers in such a crystal may hop as small polarons, which are left out.", "Coordinates of k are in the reciprocal axes of the conventional cell.", "The remaining notes are on the crystal's structure and ground state.", "In our tests on five chlorides and bromides, the gap in r²SCAN with a U was up to 1.5 eV too narrow.", "r²SCAN+U+rVV10 can choose the wrong magnetic order, or give one to a crystal that really has none."], "caution": "Some of these results are doubtful; see the notes after them.", "values": {"electron_mass_mₑ": 6.9, "electron_masses_by_direction_mₑ": {"in the ab plane": 8.6, "along c": 4.9}, "electron_density_of_states_mass_mₑ": 9.0, "effective_density_of_conduction_states_at_300_K_per_cm3": 6.8e+20, "conduction_bottom_at": "near k = (0.64, −0.32, 0.3)", "distance_to_the_next_conduction_band_of_its_spin_eV": 0.03, "distance_to_the_conduction_bottom_of_the_other_spin_eV": 0.0, "hole_mass_mₑ": 30, "hole_masses_by_direction_mₑ": {"in the ab plane": 26, "along c": 43}, "hole_density_of_states_mass_mₑ": 14, "effective_density_of_valence_states_at_300_K_per_cm3": 1.3e+21, "valence_top_at": "L", "distance_to_the_next_valence_band_of_its_spin_eV": 0.3, "distance_to_the_valence_top_of_the_other_spin_eV": 0.28}, "structure": {"cell": {"a": 6.255, "c": 6.834}, "sites": [["K", "1a", 0, 0, 0], ["Fe", "1d", "1/3", "2/3", 0.5], ["Rh", "1f", "2/3", "1/3", 0.5], ["Cl", "6l", 0.3716, 0.0159, 0.698]], "relaxed_in": "r²SCAN+U+rVV10 (U = 2.5 eV on Fe)", "starting_structure": "a calculated one from the Alexandria database"}, "ground_state": {"method": "r²SCAN+U+rVV10", "program": "dft", "energy_above_hull_meV_per_atom": 32, "magnetic_order": "ferromagnetic", "kind_of_order_is_decided_in_this_method": false}, "notes_on_the_results": {"notes": ["The conduction band comes within 0.02 eV of its bottom at a point near k = (0.49, −0.23, 0.36) too.", "The valence band comes within 0.02 eV of its top at a point near k = (0.49, −0.23, 0.36) too.", "The remaining notes are on the crystal's structure and ground state.", "The magnetic order is undecided, since the lowest states are too close to rank with confidence."], "on_the_method": {"known_error": "We have no test on magnets or on bands as narrow as its electrons' and holes', whose masses depend strongly on the functional and the U, and whose real carriers often hop as small polarons."}}, "run_times": {"this_property": ["r²SCAN+U+rVV10 single point with band energies, 5 runs (9 atoms, 180 k-points, spin-polarised): from 9 s (bands at 2 k-points) to 78 s (bands at 320 k-points) on 16 vCPUs, summing to 3.4 min.", "BoltzTraP2, band interpolation and Boltzmann transport (9 atoms, 10 bands, 334 irreducible k-points): 5 s on 4 vCPUs (AMD EPYC).", "Together these used 54 vCPU-minutes."]}}